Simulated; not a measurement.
{"formula": "Ni3V2S8", "space_group": "Pbam", "property": "electric field gradients and quadrupole couplings", "method": {"name": "r²SCAN", "program": "our DFT code", "known_error": "In our tests on 74 crystals, 83 quadrupole couplings of various elements lay typically 10% from the measured ones, and within 25% four times in five, though small ones can be far off."}, "notes": ["The gradients are for atoms at rest. Vzz is the tensor's principal value of largest size. A coupling is the size of eQVzz/h, for the isotope's tabulated quadrupole moment Q (Stone, IAEA, INDC(NDS)-0833, 2021). A site's number counts its element's sites in the structure's order."], "caution": "Some of these results are doubtful; see the notes after them.", "structure": {"cell": {"a": 10.017, "b": 13.882, "c": 3.246}, "sites": [["Ni", "2a", 0, 0, 0], ["Ni", "4g", 0.1407, 0.269, 0], ["V", "4h", 0.1927, 0.8737, 0.5], ["S", "4g", 0.0242, 0.8441, 0], ["S", "4g", 0.2169, 0.9958, 0], ["S", "4h", 0.0769, 0.3664, 0.5], ["S", "4h", 0.2334, 0.711, 0.5]], "relaxed_in": "r²SCAN", "starting_structure": "a guess, made by putting other elements into another crystal's structure, and relaxing or resizing it with learned potentials"}, "values": {"sites": {"Ni1": {"Vzz_1e21_V_per_m2": -7.97, "asymmetry": 0.36, "isotope": "61Ni", "quadrupole_coupling_size_MHz": 31.2, "highest_NQR_line_MHz": 15.9}, "Ni2": {"Vzz_1e21_V_per_m2": -4.89, "asymmetry": 0.88, "isotope": "61Ni", "quadrupole_coupling_size_MHz": 19.2, "highest_NQR_line_MHz": 10.8}, "V": {"Vzz_1e21_V_per_m2": -4.1, "asymmetry": 0.53, "Vzz_axis": "at 46° to its shortest bond (to S)", "isotope": "51V", "quadrupole_coupling_size_MHz": 5.16, "highest_NQR_line_MHz": 1.07}, "S1": {"Vzz_1e21_V_per_m2": 2.92, "asymmetry": 0.98, "isotope": "33S", "quadrupole_coupling_size_MHz": 4.89, "highest_NQR_line_MHz": 2.81}, "S2": {"Vzz_1e21_V_per_m2": -4.55, "asymmetry": 0.92, "isotope": "33S", "quadrupole_coupling_size_MHz": 7.63, "highest_NQR_line_MHz": 4.32}, "S3": {"Vzz_1e21_V_per_m2": -3.99, "asymmetry": 0.83, "isotope": "33S", "quadrupole_coupling_size_MHz": 6.7, "highest_NQR_line_MHz": 3.72}, "S4": {"Vzz_1e21_V_per_m2": -4.51, "asymmetry": 0.51, "isotope": "33S", "quadrupole_coupling_size_MHz": 7.56, "highest_NQR_line_MHz": 3.94}}}, "ground_state": {"method": "r²SCAN", "program": "our DFT code", "energy_above_hull_meV_per_atom": 0, "magnetic_order": "none"}, "notes_on_the_results": {"notes": ["By Löwdin's projections, V's d orbitals hold 3.82 electrons, and dxy + dx²−y² − (dxz + dyz)/2 − dz² is −0.06, with z along the axis of Vzz. These counts move charge from anions to cations, so they compare only between sites with like neighbours, and to about 0.03 electron. A positive imbalance makes Vzz more positive, but uneven p orbitals, which aren't counted, often outweigh it.", "The gradient at Ni1 and Ni2 is less sure than the known error says. In our repeats of gradients over 0.3 × 10²¹ V/m² that passed our other checks, our DFT code's and VASP's sizes differed by over a quarter at 17 of 48 sites of Ni and 12 of 44 of Ir, against 4% of all others.", "Where the asymmetry is near 1, Vzz's sign and axis say little.", "The remaining notes are on the crystal's structure and ground state.", "In r²SCAN, a gap as narrow as this crystal's is often half the real one, or less."]}, "run_times": {"this_property": ["Our DFT code, r²SCAN single point with electric field gradients (26 atoms, 96 k-points): 22 s on 16 vCPUs (AMD EPYC).", "Our DFT code, r²SCAN single point (26 atoms, 96 k-points): 15 s on 16 vCPUs (AMD EPYC).", "Together these used 9.9 vCPU-minutes."]}}